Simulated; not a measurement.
{"formula": "OsB2", "space_group": "Pmmn", "property": "the elastic constants, and the bulk, shear and Young's moduli", "method": {"name": "small strains, starting from the crystal as relaxed in r²SCAN+rVV10", "program": "our DFT code", "run_in": "r²SCAN+rVV10", "as_run": ["Our DFT code strained the relaxed crystal, in r²SCAN+rVV10."], "in_general": "The cell is strained slightly along each independent direction, its atoms are relaxed, and the elastic constants are read from the stresses, in the ground state's own method and magnetic order. The moduli are Hill's means for a dense polycrystal at 0 K. They say how a perfect crystal gives at first, and nothing of when it yields or breaks. Our DFT code, VASP or ABINIT gives the forces and stresses, and our own scripts fit the constants to them. Outside our DFT code they also relax the atoms, and they correct VASP's stress for its cutoff."}, "notes": ["Our DFT code strained the relaxed crystal, in r²SCAN+rVV10."], "structure": {"origin_choice": 2, "cell": {"a": 2.87, "b": 4.676, "c": 4.071}, "sites": [["Os", "2a", 0.25, 0.25, 0.1555], ["B", "4e", 0.25, 0.0558, 0.6387]], "relaxed_in": "r²SCAN+rVV10", "starting_structure": "a measured one from the Crystallography Open Database"}, "values": {"bulk_modulus_in_GPa": 329, "shear_modulus_in_GPa": 182, "Young's_modulus_in_GPa": 462}, "notes_on_the_results": {"notes": ["Elastic constants in GPa (atoms relaxed under strains of about 2%, x along a and y in the plane of a and b): C₁₁ = 578, C₁₂ = 183, C₁₃ = 130, C₂₂ = 603, C₂₃ = 189, C₃₃ = 804, C₄₄ = 197, C₅₅ = 86.6, C₆₆ = 209.", "A polycrystal, by Hill's mean: bulk modulus 329 GPa, shear modulus 182 GPa, Young's modulus 462 GPa, Poisson's ratio 0.27."]}, "run_times": {"this_calculation": ["Our DFT code, r²SCAN+rVV10 relaxation in a fixed cell for the elastic constants, 6 runs (6 atoms, 5,865 k-points): from 32 s (4 steps) to 51 s (6 steps) on 16 vCPUs (AMD EPYC), summing to 4.2 min."]}}